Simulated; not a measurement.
{"series": "S adatoms on faces of Cu", "what_changes": "the face", "about": "These values are gathered from the members' own records, and the series may have further members that aren't given here. A pair of members is compared in the methods that have both. The methods disagree on it if two put it in opposite orders, each by more than any stated margin, and it's otherwise too close to tell if one is within that margin. Signs are counted likewise. A percentage is null where the mean size is within the margin. Agreement between methods doesn't show that they're right.", "quantities": [{"quantity": "barrier for hopping, in the easiest direction, in eV", "methods_and_checks": ["Plane-wave PAW in the DFT code. Sites and paths were searched on a learned potential that was corrected to each member's first method, and were converged in every semilocal one, while any hybrid's values are single points. A barrier for hopping is the highest saddle on the lowest route that was found from the adatom's lowest site to a copy of it, less that site's energy. On flat faces, mostly of metals, r²SCAN+rVV10's barriers have a median error of 26% against 87 measurements, which misses our mark of 20%."], "members": [{"member": "Cu(100)", "r²SCAN+rVV10": 0.961, "PBEsol": 0.988, "RPBE": 0.83}, {"member": "Cu(110)", "r²SCAN+rVV10": 0.405, "PBEsol": 0.385, "RPBE": 0.336}, {"member": "Cu(111)", "r²SCAN+rVV10": 0.159, "PBEsol": 0.163, "RPBE": 0.172}], "agreement": {"margin": 0.02, "all methods": {"on_each_member's_sign": {"agree": 3, "disagree": 0}, "on_each_pair's_order": {"agree": 3, "disagree": 0}}, "PBEsol against r²SCAN+rVV10": {"on_each_member's_sign": {"agree": 3, "disagree": 0}, "on_each_pair's_order": {"agree": 3, "disagree": 0}, "mean_difference": 0.00367, "mean_absolute_difference_as_percent_of_the_mean_size": 3.3, "mean_absolute_difference_in_changes_between_members_as_percent_of_their_mean_size": 5.9}, "RPBE against r²SCAN+rVV10": {"on_each_member's_sign": {"agree": 3, "disagree": 0}, "on_each_pair's_order": {"agree": 3, "disagree": 0}, "mean_difference": -0.0623, "mean_absolute_difference_as_percent_of_the_mean_size": 14.0, "mean_absolute_difference_in_changes_between_members_as_percent_of_their_mean_size": 18.0}}}, {"quantity": "adsorption energy, in eV", "methods_and_checks": ["Plane-wave PAW in the DFT code. Sites and paths were searched on a learned potential that was corrected to each member's first method, and were converged in every semilocal one, while any hybrid's values are single points. An adsorption energy is from the clean slab and the free atom, and is negative where the atom binds. Against 26 measured adsorption energies of metal atoms, nearly all on metals, r²SCAN+rVV10's median error is 26% (0.53 eV; always guessing the measured median gives 15%), and it binds too strongly in 21. That misses our mark of 10%."], "members": [{"member": "Cu(100)", "r²SCAN+rVV10": -5.282, "PBEsol": -5.456, "RPBE": -4.467}, {"member": "Cu(110)", "r²SCAN+rVV10": -5.226, "PBEsol": -5.4, "RPBE": -4.366}, {"member": "Cu(111)", "r²SCAN+rVV10": -4.603, "PBEsol": -4.782, "RPBE": -3.938}], "agreement": {"margin": 0.02, "all methods": {"on_each_member's_sign": {"agree": 3, "disagree": 0}, "on_each_pair's_order": {"agree": 3, "disagree": 0}}, "PBEsol against r²SCAN+rVV10": {"on_each_member's_sign": {"agree": 3, "disagree": 0}, "on_each_pair's_order": {"agree": 3, "disagree": 0}, "mean_difference": -0.176, "mean_absolute_difference_as_percent_of_the_mean_size": 3.5, "mean_absolute_difference_in_changes_between_members_as_percent_of_their_mean_size": 0.7}, "RPBE against r²SCAN+rVV10": {"on_each_member's_sign": {"agree": 3, "disagree": 0}, "on_each_pair's_order": {"agree": 3, "disagree": 0}, "mean_difference": 0.78, "mean_absolute_difference_as_percent_of_the_mean_size": 15.5, "mean_absolute_difference_in_changes_between_members_as_percent_of_their_mean_size": 28.7}}}]}